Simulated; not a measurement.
{"formula": "Sc4COS2", "space_group": "P2/m", "property": "relaxed structure and formation energy", "method": {"name": "r²SCAN", "program": "dft", "known_error": "On compounds other than oxides and halides in our tests, it missed measured formation enthalpies by 0.06 eV per atom and volumes by 1.6% on average. Its competing phases and elements may have used any of our builds. Put on one zero, their energies agreed within 0.13 meV per atom in nine of ten, but about one magnetic run in fifty ended in another state."}, "notes": ["A learned potential took the relaxation's first steps, and DFT finished it. No distortion of lower symmetry was looked for, except any that an order of spins or orbitals brings, so the crystal may be unstable against one.", "The hull is built from a list of measured and predicted phases of these elements, in the same method. Most of those were relaxed by a learned potential and then loosely by DFT, which in a few left the potential's cell as it was.", "In our tests the cohesive energies of 22 transition metals missed by 0.4 eV per atom on average, and a compound carries its elements' errors in proportion.", "The states at the Fermi level are averaged over about 0.1 eV.", "A label such as Sc1 counts that element's sites, in the structure's order.", "The formation energy is relative to hcp Sc (ferromagnetic in r²SCAN, unlike the real metal; the moments lower that metal by about 40 meV per Sc atom), graphite, O₂ molecules and orthorhombic S₈.", "Our list of phases has no other structure of this formula, so none was compared."], "values": {"formation_energy_eV_per_atom": -2.094, "energy_above_hull_meV_per_atom": 67, "cohesive_energy_eV_per_atom": 6.15, "band_gap_eV": 0.0, "states_at_fermi_level_per_eV_per_atom": 0.35, "unenhanced_sommerfeld_coefficient_mJ_per_K2_per_mol_of_atoms": 0.83, "density_g_per_cm3": 3.85, "volume_Å3_per_atom": 14.68, "magnetic_order": "none", "dimensions_of_bonding": 3, "is_polar": false, "nearest_neighbours_Å": {"Sc–C": 2.27, "Sc–O": 2.34, "Sc–S": 2.57}, "neighbours": {"Sc1": "1 C at 2.27 Å, 2 O at 2.34 Å, 3 S (2 at 2.58 and 1 at 2.63 Å) and 3 Sc (2 at 3.12 and 1 at 3.20 Å) [ScCO₂S₃ octahedron, angles 82 to 96°]", "Sc2": "2 C at 2.30 Å, 1 O at 2.34 Å, 3 S (1 at 2.57 and 2 at 2.62 Å) and 3 Sc (1 at 3.08 and 2 at 3.12 Å) [ScC₂OS₃ octahedron, angles 82 to 96°]", "C": "6 Sc (2 at 2.27 and 4 at 2.30 Å)", "O": "6 Sc at 2.34 Å", "S1": "6 Sc (2 at 2.57 and 4 at 2.58 Å)", "S2": "6 Sc (4 at 2.62 and 2 at 2.63 Å)"}, "lowest_mixture_of_other_formulas": [{"formula": "Sc6CS5", "space_group": "C2/m", "share_of_atoms": 0.5, "formation_energy_eV_per_atom": -1.96, "structure_is_from": "Alexandria"}, {"formula": "Sc3CO2", "space_group": "Immm", "share_of_atoms": 0.375, "formation_energy_eV_per_atom": -2.558, "structure_is_from": "Alexandria"}, {"formula": "Sc3CS2", "space_group": "C2/m", "share_of_atoms": 0.125, "formation_energy_eV_per_atom": -1.777, "structure_is_by_analogy": true}], "energy_above_that_mixture_meV_per_atom": 67}, "structure": {"cell": {"a": 5.906, "b": 3.421, "c": 6.134, "beta": 108.67}, "sites": [["Sc", "2m", 0.2542, 0, 0.7906], ["Sc", "2n", 0.2297, 0.5, 0.2084], ["C", "1a", 0, 0, 0], ["O", "1e", 0.5, 0.5, 0], ["S", "1f", 0, 0.5, 0.5], ["S", "1g", 0.5, 0, 0.5]], "relaxed_in": "r²SCAN", "before_relaxation": {"source": "a calculated one from the Alexandria database", "space_group": "P2/m", "cell": {"a": 5.92, "b": 3.431, "c": 6.165, "beta": 108.67}, "sites": [["Sc", "2m", 0.254, 0, 0.7908], ["Sc", "2n", 0.23, 0.5, 0.2082], ["C", "1a", 0, 0, 0], ["O", "1e", 0.5, 0.5, 0], ["S", "1f", 0, 0.5, 0.5], ["S", "1g", 0.5, 0, 0.5]]}}, "notes_on_the_results": {"notes": ["Through its 1 C, 2 O and 3 S, Sc1 shares edges with 12 Sc, and corners with 6 Sc (Sc–C/O/S–Sc 180°). Through its 2 C, 1 O and 3 S, Sc2 shares edges with 12 Sc, and corners with 6 Sc (Sc–C/O/S–Sc 180°).", "No lower state came from starting with parallel spins."]}, "run_times": {"relaxation_and_ground_state": ["The learned potential PET-MAD, first guess at the structure, which DFT may not use (8 atoms): 12 s on 4 vCPUs (AMD EPYC).", "r²SCAN single point, 4 runs (8 atoms): from 10 s (250 k-points, light settings) to 15 s (250 k-points, spin-polarised, light settings) on 4 vCPUs (AMD EPYC), summing to 50 s.", "r²SCAN single point (8 atoms, 770 k-points): 8 s on 16 vCPUs (AMD EPYC).", "r²SCAN relaxation (8 atoms, 336 k-points, 5 steps): 9 s on 16 vCPUs (AMD EPYC).", "r²SCAN single point with band energies (8 atoms, 384 k-points, bands at 514 k-points): 9 s on 16 vCPUs (AMD EPYC).", "Together these used 11 vCPU-minutes."]}}